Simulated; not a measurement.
{"title": "On CaF₂(111), one Ca atom takes 2 hfac in exchange for the surface's halide", "sort": "ligand exchange", "process": "A model of a step in thermal atomic layer etching. Materials and reagents are varied systematically, so this pair needn't be a known or workable etch.", "surface": "CaF₂(111). The reacting atom is one of the top Ca atoms, chosen for its low coordination. It starts with 7 F as neighbours, of which no F is terminal.", "notation": "Each energy is that of its equation's right side less the left, so it's negative where energy is released. What isn't in square brackets is a gas. hfac is hexafluoroacetylacetonate.", "series": [{"series": "On fluorides and fluorinated surfaces, a metal atom takes 2 hfac in exchange for the surface's halide", "what_changes": "the surface", "here": "CaF₂(111)"}, {"series": "On the (111) face of a fluorite difluoride, a metal atom takes 2 hfac in exchange for the surface's halide", "what_changes": "the compound", "here": "CaF₂"}, {"series": "On CaF₂(111), one Ca atom takes 2 of an anionic ligand in exchange for the surface's halide", "what_changes": "the ligand", "here": "hfac"}, {"series": "On CaF₂(111), one Ca atom takes one hfac after another", "what_changes": "their number", "here": 2}, {"series": "On fluorides and fluorinated surfaces, a metal atom takes as many hfac as its valence", "what_changes": "the surface", "here": "CaF₂(111)"}], "method": {"slab": "The slab was cut from the crystal, at r²SCAN+rVV10's lattice, as a stoichiometric and nonpolar one whose ending the learned potential PET-MAD chose. Both its sides were relaxed in r²SCAN+rVV10 before its lowest atoms were held. For this record DFT relaxed all but the 24 held atoms of the slab's 108 (Ca₃₆F₇₂), in a periodic cell of 13.27 by 13.27 Å at 60° (1.52 nm²) that is 27.5 Å high.", "dft": "Plane-wave PAW DFT in our DFT code, with a cutoff of 570 eV (around which the plane waves fade out), the Γ point alone, Gaussian smearing of 0.02 eV and a dipole correction. Each gas is one molecule in a box, at the same cutoff. Structures were converged on r²SCAN+rVV10's own forces, to 0.03 eV/Å unless a doubt says otherwise, by our optimiser, in which a learned potential only chooses the next point. Each energy is then a single point with a search for lower electronic states, magnetic ones included. The values in HSE06-D3(BJ), rev-vdW-DF2, RPBE and ωB97M-V are such single points on r²SCAN+rVV10's structures, and not those methods' own minima or saddles. RPBE has no dispersion term, so can put a state that dispersion binds, as it does a large adsorbed molecule, far too high.", "search": "Each changed surface was searched with the potential PET-MAD-S 1.6, learned from r²SCAN without spin, with D3(BJ) added, in 192 to 480 relaxations from random starts, short hot dynamics, ligands placed anew and hops of anions. Only forms in which every ligand is whole and bonded to the reacting atom, and no other metal atom has moved by over 1.6 Å, were counted. Those counts include a deeper search, from new starts and with more moves of anions, for the surface with 2 hfac on its Ca atom and 2 F fewer and the surface without its Ca atom and 2 F. The vacancy was also searched without the limit on moves, which gained 0.1 eV at most. Molecules' shapes and spins were searched with the learned potential OrbMol-v2. DFT relaxed the lowest one or few of each, and its own lowest is given. A lower form may exist.", "crystal": "The bulk crystal is CaF₂ in the space group Fm-3m, relaxed in r²SCAN+rVV10, with a 7×7×7 mesh of k-points."}, "known_errors": ["This sort missed our check against the temperatures at which chlorosilanes and TiCl₄ begin to etch fluoride powders, which tests only an order. Over 17 cases, the energy of an atom's whole removal from one flat face in r²SCAN+rVV10 put 28 of 38 like pairs (74%) in the measured order, where the mark was 75% and chance gives 50%. Those cases rest on seven slabs, and no other ligand or sort of surface was tested.", "A search with twice the effort and another seed led DFT to a form of one of the changed surfaces over 0.1 eV lower in 11 of 46 repeated cases (by up to 1.33 eV). Those repeats were made without any deeper search. On halides, slabs with 1.5 to 2.1 times the atoms changed 12 cases' energies by 0.076 eV on average (2.1% of their mean size), and by at most 0.22. VASP, on the same structures and where it found the same total moments, changed 26 cases' energies by 0.035 eV on average (1.3% of their mean size), and by at most 0.18. A finer k-mesh changed 24 cases' energies by 0.007 eV on average (0.2% of their mean size), and by at most 0.08.", "With two or more ligands on the atom, one search alone can miss a far lower form. ", "Molecules and crystals passed our check of the changes between like cases, against measured or tabulated enthalpies, which include the vibrations that these energies lack. r²SCAN+rVV10's mean errors, with their shares of the enthalpies' mean size, were 0.17 eV (5%) for 19 sublimations of halides, 0.10 eV (9%) for 13 gaseous dimers and adducts, 0.31 eV (33%) for 9 gas reactions that each exchange two to four F for Cl (half of it from InF₃ alone) and 0.33 eV (35%) for 4 reactions that form gaseous acetylacetonates. In the first two groups its values mostly lie above the enthalpies. On r²SCAN+rVV10's structures the four shares were 4, 8, 50 and 52% in HSE06-D3(BJ); 11, 10, 39 and 46% in rev-vdW-DF2; 43, 42, 41 and 53% in RPBE; 4, 5, 35 and 24% in ωB97M-V.", "Energies are electronic ones, extrapolated to no smearing, with no zero-point, thermal or entropy terms and no spin–orbit coupling. They hold for this slab and coverage, and the slab's size wasn't varied for this case.", "These are differences between minima. No barrier was calculated, nor any decomposition of the ligands, and each gas is the one written molecule, though some would condense or form larger ones."], "values": [{"quantity": "energy to take up the last ligand from its acid", "definition": "[the surface with 1 hfac on its Ca atom and 1 F fewer] + Hhfac → [the surface with 2 hfac on its Ca atom and 2 F fewer] + HF", "eV": {"r²SCAN+rVV10": -0.19, "HSE06-D3(BJ)": -0.06, "rev-vdW-DF2": 0.01, "RPBE": 1.12, "ωB97M-V": -0.18}, "agreement": "The 4 methods with dispersion lie on both sides of zero, and span 0.20 eV, or 105% of r²SCAN+rVV10's value. RPBE, without dispersion, has the opposite sign to r²SCAN+rVV10."}, {"quantity": "energy for the atom to leave with its ligands", "definition": "[the surface with 2 hfac on its Ca atom and 2 F fewer] → [the surface without its Ca atom and 2 F] + Ca(hfac)₂", "eV": {"r²SCAN+rVV10": 4.99, "HSE06-D3(BJ)": 4.66, "rev-vdW-DF2": 4.13, "RPBE": 1.2, "ωB97M-V": 4.95}, "agreement": "The 4 methods with dispersion agree on the sign, and span 0.86 eV, or 17% of r²SCAN+rVV10's value. RPBE, without dispersion, has the same sign as r²SCAN+rVV10."}, {"quantity": "energy for the atom to leave as its plain halide", "definition": "[the starting surface] → [the surface without its Ca atom and 2 F] + CaF₂", "eV": {"r²SCAN+rVV10": 6.55, "HSE06-D3(BJ)": 6.46, "rev-vdW-DF2": 5.92, "RPBE": 4.75, "ωB97M-V": 6.66}, "agreement": "The 4 methods with dispersion agree on the sign, and span 0.74 eV, or 11% of r²SCAN+rVV10's value. RPBE, without dispersion, has the same sign as r²SCAN+rVV10."}, {"quantity": "energy of the whole removal from this site", "definition": "[the starting surface] + 2 Hhfac → [the surface without its Ca atom and 2 F] + Ca(hfac)₂ + 2 HF", "eV": {"r²SCAN+rVV10": 4.86, "HSE06-D3(BJ)": 4.69, "rev-vdW-DF2": 4.43, "RPBE": 3.4, "ωB97M-V": 4.86}, "agreement": "The 4 methods with dispersion agree on the sign, and span 0.43 eV, or 9% of r²SCAN+rVV10's value. RPBE, without dispersion, has the same sign as r²SCAN+rVV10."}, {"quantity": "energy of the whole removal from the bulk crystal", "definition": "[one Ca atom's share of the bulk crystal] + 2 Hhfac → Ca(hfac)₂ + 2 HF", "eV": {"r²SCAN+rVV10": 2.93, "HSE06-D3(BJ)": 2.81, "rev-vdW-DF2": 2.64, "RPBE": 1.85, "ωB97M-V": 2.8}, "agreement": "The 4 methods with dispersion agree on the sign, and span 0.29 eV, or 10% of r²SCAN+rVV10's value. RPBE, without dispersion, has the same sign as r²SCAN+rVV10."}], "notes": ["With 1 hfac, a ligand is mainly bonded to a neighbouring Ca atom."], "states": {"about": "All of these are r²SCAN+rVV10's, unless a key names another method. An atom's number is its place in the cell, and a bonded neighbour is any atom within about 1.3 times the sum of the covalent radii. A slab's gap and edges are those of the whole thin slab at its k-points, surface states and underside included, so they aren't the material's own. Where a molecule has no bound empty level, its LUMO is a state of its box. The dipole is the whole cell's, and is positive where its positive end is on top. Numbers differ from state to state. Positions are those of the reacting atom, its ligands and their bonded neighbours, or of the atoms around a vacancy, with the vacuum along +z.", "each": [{"state": "the starting surface", "formula": "Ca₃₆F₇₂", "bonded_neighbours_Å": {"Ca16": "F64 2.33, F96 2.35, F65 2.35, F86 2.35, F84 2.35, F67 2.35, F87 2.35"}, "bonds_that_tie_it_to_the_surface_Å": {"Ca16": [2.33, 2.35, 2.35, 2.35, 2.35, 2.35, 2.35]}, "bader_charges_e": {"Ca16": 1.7}, "gap_eV": {"r²SCAN+rVV10": 7.54, "HSE06-D3(BJ)": 8.63}, "band_edges_from_the_vacuum_eV": {"r²SCAN+rVV10": {"highest_filled": -8.5, "lowest_empty": -0.96}, "HSE06-D3(BJ)": {"highest_filled": -9.56, "lowest_empty": -0.93}}, "dipole_e_Å": 0.03, "positions_Å": "Ca16 9.95 9.58 13.05; F64 9.95 9.58 10.71; F65 7.74 9.58 12.25; F67 11.06 7.66 12.26; F84 11.06 11.49 12.26; F86 8.85 7.66 13.84; F87 12.16 9.58 13.84; F96 8.85 11.49 13.85"}, {"state": "the surface with 1 hfac on its Ca atom and 1 F fewer", "formula": "Ca₃₆C₅HO₂F₇₇", "other_starts_relaxed_by_dft_lie_higher_by_eV": [0.0, 0.0, 0.11], "bonded_neighbours_Å": {"Ca16": "F95 2.29, F86 2.29, F83 2.31, F63 2.32, F66 2.34, F64 2.34, O120 2.88"}, "bonds_that_tie_it_to_the_surface_Å": {"Ca16": [2.29, 2.29, 2.31, 2.32, 2.34, 2.34]}, "ligands'_bonds_to_metal_atoms_Å": ["hfac: O108–Ca16 2.98, O108–Ca22 2.36, F111–Ca24 2.71, F118–Ca36 2.71, O120–Ca16 2.88, O120–Ca31 2.37"], "rise_from_its_starting_place_Å": -0.01, "bader_charges_e": {"Ca16": 1.69, "O108": -1.25, "O120": -1.25, "sum over the ligands": -0.89}, "gap_eV": {"r²SCAN+rVV10": 3.44, "HSE06-D3(BJ)": 4.36}, "dipole_e_Å": -0.13}, {"state": "the surface with 2 hfac on its Ca atom and 2 F fewer", "formula": "Ca₃₆C₁₀H₂O₄F₈₂", "other_starts_relaxed_by_dft_lie_higher_by_eV": [0.07, 0.07, 0.07], "bonded_neighbours_Å": {"Ca16": "F85 2.31, F64 2.33, F66 2.36, F83 2.44, F63 2.50, O119 2.39, O107 2.57, O121 2.61, O133 2.78"}, "bonds_that_tie_it_to_the_surface_Å": {"Ca16": [2.31, 2.33, 2.36, 2.44, 2.5]}, "ligands'_bonds_to_metal_atoms_Å": ["hfac: O107–Ca16 2.57, O107–Ca24 2.49, F110–Ca24 2.66, F116–Ca31 2.81, O119–Ca16 2.39", "hfac: O121–Ca16 2.61, O121–Ca34 2.47, F130–Ca36 2.65, O133–Ca16 2.78, O133–Ca33 2.47, O133–Ca36 2.58"], "rise_from_its_starting_place_Å": 0.2, "bader_charges_e": {"Ca16": 1.7, "O107": -1.24, "O119": -1.22, "O121": -1.23, "O133": -1.27, "sum over the ligands": -1.76}, "gap_eV": {"r²SCAN+rVV10": 3.01, "HSE06-D3(BJ)": 3.83}, "band_edges_from_the_vacuum_eV": {"r²SCAN+rVV10": {"highest_filled": -6.71, "lowest_empty": -3.7}, "HSE06-D3(BJ)": {"highest_filled": -7.17, "lowest_empty": -3.34}}, "dipole_e_Å": -0.22, "positions_Å": "Ca16 9.98 9.49 13.25; Ca24 13.31 7.48 13.11; Ca31 6.63 7.68 13.09; Ca33 10.02 13.49 12.98; Ca34 13.29 11.66 13.08; Ca36 6.53 11.49 13.08; F63 9.94 9.55 10.75; F64 7.81 9.71 12.40; F66 11.17 7.72 12.26; F83 11.03 11.46 12.26; F85 8.85 7.51 13.59; O107 11.67 8.33 14.78; C108 11.41 7.70 15.84; C109 12.59 6.96 16.50; F110 13.68 6.97 15.69; F111 12.31 5.68 16.78; F112 12.95 7.56 17.64; C113 10.19 7.60 16.52; C114 9.07 8.37 16.20; C115 7.73 8.01 16.86; F116 6.88 7.55 15.89; F117 7.81 7.04 17.78; F118 7.15 9.07 17.41; O119 8.99 9.33 15.42; H120 10.13 6.90 17.34; O121 11.55 10.97 14.70; C122 11.34 11.58 15.76; C123 12.58 11.84 16.64; F124 12.76 10.82 17.49; F125 13.69 11.91 15.86; F126 12.51 12.97 17.34; C127 10.10 12.01 16.27; C128 8.93 11.98 15.53; C129 7.63 12.33 16.26; F130 6.61 11.61 15.73; F131 7.33 13.63 16.09; F132 7.66 12.08 17.57; O133 8.80 11.79 14.28; H134 10.06 12.36 17.29"}, {"state": "Hhfac", "formula": "C₅H₂O₂F₆", "bonded_neighbours_Å": {"H1": "O14 1.01"}, "bader_charges_e": {"H1": 0.65, "O14": -1.16}}, {"state": "HF", "formula": "HF", "bonded_neighbours_Å": {"H1": "F2 0.92"}, "bader_charges_e": {"H1": 0.72, "F2": -0.72}}, {"state": "the surface without its Ca atom and 2 F", "formula": "Ca₃₅F₇₀", "other_starts_relaxed_by_dft_lie_higher_by_eV": [0.26, 0.45], "bonded_neighbours_Å": {"F64": "Ca30 2.25, Ca35 2.25, Ca14 2.38", "F63": "Ca14 2.24, Ca31 2.25, Ca15 2.25", "F66": "Ca21 2.21, Ca23 2.29, Ca15 2.33", "F83": "Ca32 2.21, Ca33 2.29, Ca31 2.33", "F93": "Ca33 2.21, Ca23 2.21", "Ca23": "F93 2.21, F66 2.29, F84 2.37, F37 2.38, F44 2.39, F48 2.43, F86 2.49", "Ca33": "F93 2.21, F83 2.29, F85 2.37, F72 2.38, F44 2.39, F70 2.43, F92 2.49", "Ca35": "F71 2.22, F64 2.25, F74 2.26, F87 2.30, F78 2.31, F90 2.33"}, "gap_eV": {"r²SCAN+rVV10": 6.36, "HSE06-D3(BJ)": 7.39}, "dipole_e_Å": 0.2, "positions_Å": "Ca23 -0.04 7.70 13.10; Ca33 -0.04 11.45 13.10; Ca35 6.43 11.42 12.96; F63 9.95 9.58 10.56; F64 7.56 9.57 12.35; F66 -2.18 7.48 12.32; F83 -2.18 11.68 12.31; F93 -0.58 9.58 14.14"}, {"state": "Ca(hfac)₂", "formula": "CaC₁₀H₂O₄F₁₂", "bonded_neighbours_Å": {"Ca1": "O2 2.23, O16 2.23, O28 2.23, O14 2.23"}, "bader_charges_e": {"Ca1": 1.68, "O2": -1.25, "O14": -1.25, "O16": -1.25, "O28": -1.25}, "homo_lumo_gap_eV": {"r²SCAN+rVV10": 3.37, "HSE06-D3(BJ)": 4.2}, "positions_Å": "Ca1 11.49 8.79 10.82; O2 12.70 10.47 11.66; C3 13.89 10.55 12.03; C4 14.30 11.94 12.54; F5 13.53 12.29 13.58; F6 14.12 12.85 11.57; F7 15.58 12.01 12.94; C8 14.86 9.54 12.02; C9 14.57 8.25 11.57; C10 15.69 7.19 11.60; F11 16.85 7.67 12.07; F12 15.33 6.16 12.37; F13 15.91 6.73 10.36; O14 13.48 7.81 11.13; H15 15.85 9.76 12.37; O16 10.31 8.83 8.93; C17 9.12 8.52 8.68; C18 8.72 8.71 7.20; F19 8.89 9.99 6.85; F20 7.45 8.37 6.95; F21 9.51 7.96 6.42; C22 8.15 8.05 9.57; C23 8.42 7.86 10.93; C24 7.29 7.35 11.84; F25 6.15 7.10 11.18; F26 7.03 8.25 12.79; F27 7.67 6.21 12.44; O28 9.51 8.06 11.53; H29 7.16 7.83 9.20"}, {"state": "CaF₂", "formula": "CaF₂", "bonded_neighbours_Å": {"Ca1": "F3 1.98, F2 1.98"}, "bader_charges_e": {"Ca1": 1.65, "F3": -0.82}}]}, "run_times": ["r²SCAN+rVV10 relaxation in our DFT code, with the learned potential PET-MAD choosing the steps, 15 runs (105 to 134 atoms): 29 to 378 s each on 16 vCPUs (AMD EPYC, Intel Xeon).", "r²SCAN+rVV10 single point in our DFT code, with a search for lower electronic states, 15 runs (105 to 134 atoms): 48 to 397 s each on 16 vCPUs (AMD EPYC, Intel Xeon).", "search for low forms with the learned potential PET-MAD and D3(BJ), 7 runs (105 to 134 atoms): 1,836 to 5,843 s each on 16 vCPUs (AMD EPYC).", "search for low forms with the learned potential PET-MAD and D3(BJ) (108 atoms): 2,636 s on 32 vCPUs (AMD EPYC).", "rev-vdW-DF2 single point in our DFT code, with a search for lower electronic states, 5 runs (105 to 134 atoms): 33 to 79 s each on 16 vCPUs (AMD EPYC).", "RPBE single point in our DFT code, with a search for lower electronic states, 5 runs (105 to 134 atoms): 28 to 183 s each on 16 vCPUs (AMD EPYC, AMD EPYC 9755, Intel Xeon).", "HSE06-D3(BJ) single point in our DFT code, with a search for lower electronic states, 2 runs (108 to 134 atoms): 13 to 19 s each on one H100.", "ωB97M-V single point in our DFT code, with a search for lower electronic states, 3 runs (105 to 108 atoms): 31 to 35 s each on one H200.", "HSE06-D3(BJ) single point in our DFT code, with a search for lower electronic states (121 atoms): 628 s on 16 vCPUs (Intel Xeon).", "ωB97M-V single point in our DFT code, with a search for lower electronic states (121 atoms): 2,178 s on 16 vCPUs (Intel Xeon).", "ωB97M-V single point in our DFT code, with a search for lower electronic states (134 atoms): 47 s on one H100.", "search for a molecule's low forms with the learned potential OrbMol-v2, 4 runs (2 to 29 atoms): 8 to 112 s each on 8 vCPUs (AMD EPYC, Intel Xeon).", "r²SCAN+rVV10 relaxation of a molecule in our DFT code, with the learned potential OrbMol-v2 choosing the steps, 4 runs (2 to 29 atoms): 12 to 94 s each on 16 vCPUs (AMD EPYC).", "r²SCAN+rVV10 single point of a molecule in our DFT code, with a search for lower electronic states, 2 runs (15 to 29 atoms): 29 to 229 s each on 16 vCPUs (AMD EPYC, Intel Xeon).", "rev-vdW-DF2 single point of a molecule in our DFT code, with a search for lower electronic states, 2 runs (15 to 29 atoms): 20 to 99 s each on 16 vCPUs (AMD EPYC, Intel Xeon).", "RPBE single point of a molecule in our DFT code, with a search for lower electronic states, 2 runs (15 to 29 atoms): 13 to 34 s each on 16 vCPUs (AMD EPYC, Intel Xeon).", "HSE06-D3(BJ) single point of a molecule in our DFT code, with a search for lower electronic states (15 atoms): 19 s on one H200.", "ωB97M-V single point of a molecule in our DFT code, with a search for lower electronic states (15 atoms): 22 s on one H200.", "r²SCAN+rVV10 single point of a molecule in our DFT code, with a search for lower electronic states, 2 runs (2 to 3 atoms): 32 s each on 8 vCPUs (AMD EPYC).", "rev-vdW-DF2 single point of a molecule in our DFT code, with a search for lower electronic states, 2 runs (2 to 3 atoms): 18 to 20 s each on 8 vCPUs (AMD EPYC).", "RPBE single point of a molecule in our DFT code, with a search for lower electronic states, 2 runs (2 to 3 atoms): 9 to 10 s each on 8 vCPUs (AMD EPYC).", "HSE06-D3(BJ) single point of a molecule in our DFT code, with a search for lower electronic states, 2 runs (2 to 3 atoms): 19 to 27 s each on 8 vCPUs (AMD EPYC).", "ωB97M-V single point of a molecule in our DFT code, with a search for lower electronic states, 2 runs (2 to 3 atoms): 57 to 66 s each on 8 vCPUs (AMD EPYC).", "HSE06-D3(BJ) single point in our DFT code, with a search for lower electronic states, 2 runs (105 atoms): 15 to 19 s each on one H200.", "HSE06-D3(BJ) single point of a molecule in our DFT code, with a search for lower electronic states (29 atoms): 15 s on one H100.", "ωB97M-V single point of a molecule in our DFT code, with a search for lower electronic states (29 atoms): 36 s on one H100.", "r²SCAN+rVV10 single point of the bulk crystal in our DFT code, with a search for lower electronic states (3 atoms): 4 s on 16 vCPUs (AMD EPYC).", "rev-vdW-DF2 single point of the bulk crystal in our DFT code, with a search for lower electronic states (3 atoms): 3 s on 16 vCPUs (AMD EPYC).", "RPBE single point of the bulk crystal in our DFT code, with a search for lower electronic states (3 atoms): 4 s on 16 vCPUs (AMD EPYC).", "HSE06-D3(BJ) single point of the bulk crystal in our DFT code, with a search for lower electronic states (3 atoms): 34 s on 16 vCPUs (AMD EPYC).", "ωB97M-V single point of the bulk crystal in our DFT code, with a search for lower electronic states (3 atoms): 17 s on one H200."]}